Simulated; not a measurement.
{"material": "amorphous In₀.₉Hf₀.₁O₁.₅₅ on 4H-SiC", "family": "amorphous insulators on GaN and silicon carbide", "design": {"channel": "4H-SiC", "host": "In", "guest": "Hf", "share": 0.1, "nitrogen": 0}, "what": "one periodic stack of partly crystallised In₀.₉Hf₀.₁O₁.₅₅ and 4H-SiC(0001), with two interfaces", "formula": "Hf4In38C120H24O77Si120", "method": "Quenched from the melt with the learned potential PET-MAD, and partly relaxed in r²SCAN with the channel's inner planes held. The barriers use this stack's line-up, HSE06 edges for the channel, and dielectric-dependent PBE0 edges for the vibrating glass. The channel is two mirrored halves, whose backs are capped with hydrogen and face each other across a gap.", "check_against_measurements": {"summary": "Barriers for holes were compared with 18 photoemission values from three groups, mostly of simple oxides on GaN. A change of insulator within one group's values was 0.63 eV off, against 1.03 eV for predicting no change, but among the metal oxides alone it was hardly better than predicting no change. Barriers for electrons failed the same check (1.6 eV off, no better than no change), and oxynitrides, the interface's own dipole and the other properties are unchecked.", "properties": {"barrier for holes": {"bar": "missed, with an error in a change of 0.63 eV, where 0.5 was allowed and predicting no change gives 1.03", "least_change_taken_as_resolved": "0.65 eV"}}, "failed": {"barrier for electrons": "an error in a change of 1.63 eV, against a bar of 0.50 and 1.60 for predicting no change"}}, "known_limit": "Against 12 measured cases on GaN and SiC, ten of this method's conduction edges were within about 0.8 eV, as often high as low. MgO's was about 3 eV too low, and that of an oxide of Al and Ti 1.5 eV too high. So a change in the barrier for electrons between insulators was no better than predicting none.", "caveats": ["By our own rule, a cell is partly crystallised if its cations' strongest Bragg peak is over half a perfect crystal's. Glassy ones have 0.15 to 0.4 of it, and some lie between.", "The hybrid's gaps of these glasses can miss those of real films by about 2 eV either way. Silica's is 9.9 eV against a measured 8.9 (Afanas'ev and Stesmans, 2000), and MgO's barriers on GaN are 2.3 eV for holes and 0.1 for electrons, against a measured 1.2 and 2.8 (Supardan and colleagues, 2019)."], "quench_ps": 13.8, "partly_crystallised": true, "strongest_bragg_peak_of_the_cations": 0.558, "barriers_ev": {"electrons": null, "holes": null}, "r2scan_gap_at_one_k_point_ev": 0.244, "largest_force_left_ev_angstrom": 0.069, "structure_from_learned_potential": {"lattice_angstrom": [[9.228, 5.328, 0.0], [-9.228, 5.328, 0.0], [0.0, 0.0, 46.563]], "sites_fractional": [["Si", 0.0018, 0.5016, 0.5885], ["Si", 0.1698, 0.8374, 0.5878], ["Si", 0.0062, 0.0043, 0.589], ["Si", 0.1716, 0.338, 0.5898], ["Si", 0.3366, 0.6687, 0.5884], ["Si", 0.338, 0.1745, 0.5883], ["Si", 0.5053, 0.5049, 0.5894], ["Si", 0.6728, 0.8367, 0.5887], ["Si", 0.5019, 0.003, 0.5881], ["Si", 0.6705, 0.3393, 0.5891], ["Si", 0.8376, 0.6696, 0.5902], ["Si", 0.8376, 0.1687, 0.5886], ["C", 0.1693, 0.6688, 0.5752], ["C", 0.3366, 0.0043, 0.5748], ["C", 0.1701, 0.1721, 0.575], ["C", 0.3366, 0.5031, 0.5753], ["C", 0.5034, 0.8361, 0.5754], ["C", 0.505, 0.3386, 0.5749], ["C", 0.6716, 0.6705, 0.5753], ["C", 0.8376, 0.003, 0.575], ["C", 0.6697, 0.1698, 0.5756], ["C", 0.8368, 0.503, 0.5752], ["C", 0.003, 0.8359, 0.5751], ["C", 0.0036, 0.3358, 0.5754], ["Si", 0.1668, 0.6667, 0.5346], ["Si", 0.3338, 0.0009, 0.5345], ["Si", 0.1671, 0.1679, 0.5348], ["Si", 0.3337, 0.5001, 0.5349], ["Si", 0.5005, 0.8336, 0.5347], ["Si", 0.501, 0.3345, 0.5348], ["Si", 0.6677, 0.6672, 0.535], ["Si", 0.8341, 0.0004, 0.5347], ["Si", 0.667, 0.1673, 0.5349], ["Si", 0.8336, 0.5006, 0.5349], ["Si", 1.0, 0.8335, 0.5349], ["Si", 0.0007, 0.3335, 0.5348], ["C", 0.1667, 0.5, 0.5211], ["C", 0.3333, 0.8333, 0.5211], ["C", 0.1667, 1.0, 0.5211], ["C", 0.3333, 0.3333, 0.5211], ["C", 0.5, 0.6667, 0.5211], ["C", 0.5, 0.1667, 0.5211], ["C", 0.6667, 0.5, 0.5211], ["C", 0.8333, 0.8333, 0.5211], ["C", 0.6667, 1.0, 0.5211], ["C", 0.8333, 0.3333, 0.5211], ["C", 0.0, 0.6667, 0.5211], ["C", 0.0, 0.1667, 0.5211], ["Si", 0.1667, 0.5, 0.4804], ["Si", 0.3333, 0.8333, 0.4804], ["Si", 0.1667, 1.0, 0.4804], ["Si", 0.3333, 0.3333, 0.4804], ["Si", 0.5, 0.6667, 0.4804], ["Si", 0.5, 0.1667, 0.4804], ["Si", 0.6667, 0.5, 0.4804], ["Si", 0.8333, 0.8333, 0.4804], ["Si", 0.6667, 1.0, 0.4804], ["Si", 0.8333, 0.3333, 0.4804], ["Si", 0.0, 0.6667, 0.4804], ["Si", 0.0, 0.1667, 0.4804], ["C", 0.1667, 0.6667, 0.4668], ["C", 0.3333, 0.0, 0.4668], ["C", 0.1667, 0.1667, 0.4668], ["C", 0.3333, 0.5, 0.4668], ["C", 0.5, 0.8333, 0.4668], ["C", 0.5, 0.3333, 0.4668], ["C", 0.6667, 0.6667, 0.4668], ["C", 0.8333, 0.0, 0.4668], ["C", 0.6667, 0.1667, 0.4668], ["C", 0.8333, 0.5, 0.4668], ["C", 0.0, 0.8333, 0.4668], ["C", 0.0, 0.3333, 0.4668], ["Si", 0.1667, 0.6667, 0.4263], ["Si", 0.3333, 0.0, 0.4263], ["Si", 0.1667, 0.1667, 0.4263], ["Si", 0.3333, 0.5, 0.4263], ["Si", 0.5, 0.8333, 0.4263], ["Si", 0.5, 0.3333, 0.4263], ["Si", 0.6667, 0.6667, 0.4263], ["Si", 0.8333, 0.0, 0.4263], ["Si", 0.6667, 0.1667, 0.4263], ["Si", 0.8333, 0.5, 0.4263], ["Si", 0.0, 0.8333, 0.4263], ["Si", 0.0, 0.3333, 0.4263], ["C", 1.0, 0.5, 0.4129], ["C", 0.1667, 0.8333, 0.4129], ["C", 0.0, 0.0, 0.4129], ["C", 0.1667, 0.3333, 0.4129], ["C", 0.3333, 0.6667, 0.4129], ["C", 0.3333, 0.1667, 0.4129], ["C", 0.5, 0.5, 0.4129], ["C", 0.6667, 0.8333, 0.4129], ["C", 0.5, 1.0, 0.4129], ["C", 0.6667, 0.3333, 0.4129], ["C", 0.8333, 0.6667, 0.4129], ["C", 0.8333, 0.1667, 0.4129], ["Si", 1.0, 0.5, 0.3722], ["Si", 0.1667, 0.8333, 0.3722], ["Si", 0.0, 0.0, 0.3722], ["Si", 0.1667, 0.3333, 0.3722], ["Si", 0.3333, 0.6667, 0.3722], ["Si", 0.3333, 0.1667, 0.3722], ["Si", 0.5, 0.5, 0.3722], ["Si", 0.6667, 0.8333, 0.3722], ["Si", 0.5, 1.0, 0.3722], ["Si", 0.6667, 0.3333, 0.3722], ["Si", 0.8333, 0.6667, 0.3722], ["Si", 0.8333, 0.1667, 0.3722], ["C", 0.1667, 0.6667, 0.3587], ["C", 0.3333, 0.0, 0.3587], ["C", 0.1667, 0.1667, 0.3587], ["C", 0.3333, 0.5, 0.3587], ["C", 0.5, 0.8333, 0.3587], ["C", 0.5, 0.3333, 0.3587], ["C", 0.6667, 0.6667, 0.3587], ["C", 0.8333, 0.0, 0.3587], ["C", 0.6667, 0.1667, 0.3587], ["C", 0.8333, 0.5, 0.3587], ["C", 0.0, 0.8333, 0.3587], ["C", 0.0, 0.3333, 0.3587], ["H", 0.1667, 0.6667, 0.3357], ["H", 0.3333, 0.0, 0.3357], ["H", 0.1667, 0.1667, 0.3357], ["H", 0.3333, 0.5, 0.3357], ["H", 0.5, 0.8333, 0.3357], ["H", 0.5, 0.3333, 0.3357], ["H", 0.6667, 0.6667, 0.3357], ["H", 0.8333, 0.0, 0.3357], ["H", 0.6667, 0.1667, 0.3357], ["H", 0.8333, 0.5, 0.3357], ["H", 0.0, 0.8333, 0.3357], ["H", 0.0, 0.3333, 0.3357], ["Si", 0.9985, 0.4978, 0.9984], ["Si", 0.1612, 0.8302, 0.0004], ["Si", 0.9999, 0.0009, 0.9988], ["Si", 0.1629, 0.3339, 0.9995], ["Si", 0.3301, 0.6677, 0.9993], ["Si", 0.3291, 0.1663, 0.0008], ["Si", 0.4943, 0.4975, 0.0008], ["Si", 0.6625, 0.832, 0.9997], ["Si", 0.4973, 0.0037, 0.0014], ["Si", 0.6655, 0.3357, 0.9989], ["Si", 0.8316, 0.6684, 0.9985], ["Si", 0.8281, 0.1655, 0.9995], ["C", 0.1635, 0.6648, 0.0131], ["C", 0.3284, 0.9987, 0.014], ["C", 0.1639, 0.1682, 0.0135], ["C", 0.3293, 0.5007, 0.0133], ["C", 0.497, 0.8344, 0.0132], ["C", 0.4975, 0.3324, 0.0136], ["C", 0.6635, 0.6655, 0.0132], ["C", 0.8312, 0.9986, 0.0125], ["C", 0.6641, 0.1687, 0.0138], ["C", 0.8332, 0.5015, 0.0122], ["C", 0.9968, 0.8334, 0.0134], ["C", 0.9967, 0.3322, 0.0132], ["Si", 0.1659, 0.6659, 0.0537], ["Si", 0.3323, 0.9998, 0.0543], ["Si", 0.166, 0.1669, 0.0539], ["Si", 0.3323, 0.5001, 0.0539], ["Si", 0.4995, 0.8333, 0.0539], ["Si", 0.4998, 0.333, 0.0539], ["Si", 0.6666, 0.6666, 0.0537], ["Si", 0.8332, 0.9996, 0.0534], ["Si", 0.6665, 0.1675, 0.054], ["Si", 0.8336, 0.5003, 0.0532], ["Si", 0.9992, 0.8333, 0.0538], ["Si", 0.9994, 0.3333, 0.0536], ["C", 0.1667, 0.5, 0.0675], ["C", 0.3333, 0.8333, 0.0675], ["C", 0.1667, 1.0, 0.0675], ["C", 0.3333, 0.3333, 0.0675], ["C", 0.5, 0.6667, 0.0675], ["C", 0.5, 0.1667, 0.0675], ["C", 0.6667, 0.5, 0.0675], ["C", 0.8333, 0.8333, 0.0675], ["C", 0.6667, 1.0, 0.0675], ["C", 0.8333, 0.3333, 0.0675], ["C", 0.0, 0.6667, 0.0675], ["C", 0.0, 0.1667, 0.0675], ["Si", 0.1667, 0.5, 0.1081], ["Si", 0.3333, 0.8333, 0.1081], ["Si", 0.1667, 1.0, 0.1081], ["Si", 0.3333, 0.3333, 0.1081], ["Si", 0.5, 0.6667, 0.1081], ["Si", 0.5, 0.1667, 0.1081], ["Si", 0.6667, 0.5, 0.1081], ["Si", 0.8333, 0.8333, 0.1081], ["Si", 0.6667, 1.0, 0.1081], ["Si", 0.8333, 0.3333, 0.1081], ["Si", 0.0, 0.6667, 0.1081], ["Si", 0.0, 0.1667, 0.1081], ["C", 0.1667, 0.6667, 0.1217], ["C", 0.3333, 0.0, 0.1217], ["C", 0.1667, 0.1667, 0.1217], ["C", 0.3333, 0.5, 0.1217], ["C", 0.5, 0.8333, 0.1217], ["C", 0.5, 0.3333, 0.1217], ["C", 0.6667, 0.6667, 0.1217], ["C", 0.8333, 0.0, 0.1217], ["C", 0.6667, 0.1667, 0.1217], ["C", 0.8333, 0.5, 0.1217], ["C", 0.0, 0.8333, 0.1217], ["C", 0.0, 0.3333, 0.1217], ["Si", 0.1667, 0.6667, 0.1622], ["Si", 0.3333, 0.0, 0.1622], ["Si", 0.1667, 0.1667, 0.1622], ["Si", 0.3333, 0.5, 0.1622], ["Si", 0.5, 0.8333, 0.1622], ["Si", 0.5, 0.3333, 0.1622], ["Si", 0.6667, 0.6667, 0.1622], ["Si", 0.8333, 0.0, 0.1622], ["Si", 0.6667, 0.1667, 0.1622], ["Si", 0.8333, 0.5, 0.1622], ["Si", 0.0, 0.8333, 0.1622], ["Si", 0.0, 0.3333, 0.1622], ["C", 1.0, 0.5, 0.1756], ["C", 0.1667, 0.8333, 0.1756], ["C", 0.0, 0.0, 0.1756], ["C", 0.1667, 0.3333, 0.1756], ["C", 0.3333, 0.6667, 0.1756], ["C", 0.3333, 0.1667, 0.1756], ["C", 0.5, 0.5, 0.1756], ["C", 0.6667, 0.8333, 0.1756], ["C", 0.5, 1.0, 0.1756], ["C", 0.6667, 0.3333, 0.1756], ["C", 0.8333, 0.6667, 0.1756], ["C", 0.8333, 0.1667, 0.1756], ["Si", 1.0, 0.5, 0.2163], ["Si", 0.1667, 0.8333, 0.2163], ["Si", 0.0, 0.0, 0.2163], ["Si", 0.1667, 0.3333, 0.2163], ["Si", 0.3333, 0.6667, 0.2163], ["Si", 0.3333, 0.1667, 0.2163], ["Si", 0.5, 0.5, 0.2163], ["Si", 0.6667, 0.8333, 0.2163], ["Si", 0.5, 1.0, 0.2163], ["Si", 0.6667, 0.3333, 0.2163], ["Si", 0.8333, 0.6667, 0.2163], ["Si", 0.8333, 0.1667, 0.2163], ["C", 0.1667, 0.6667, 0.2298], ["C", 0.3333, 0.0, 0.2298], ["C", 0.1667, 0.1667, 0.2298], ["C", 0.3333, 0.5, 0.2298], ["C", 0.5, 0.8333, 0.2298], ["C", 0.5, 0.3333, 0.2298], ["C", 0.6667, 0.6667, 0.2298], ["C", 0.8333, 0.0, 0.2298], ["C", 0.6667, 0.1667, 0.2298], ["C", 0.8333, 0.5, 0.2298], ["C", 0.0, 0.8333, 0.2298], ["C", 0.0, 0.3333, 0.2298], ["H", 0.1667, 0.6667, 0.2528], ["H", 0.3333, 0.0, 0.2528], ["H", 0.1667, 0.1667, 0.2528], ["H", 0.3333, 0.5, 0.2528], ["H", 0.5, 0.8333, 0.2528], ["H", 0.5, 0.3333, 0.2528], ["H", 0.6667, 0.6667, 0.2528], ["H", 0.8333, 0.0, 0.2528], ["H", 0.6667, 0.1667, 0.2528], ["H", 0.8333, 0.5, 0.2528], ["H", 0.0, 0.8333, 0.2528], ["H", 0.0, 0.3333, 0.2528], ["O", 0.1812, 0.8412, 0.623], ["In", 0.6662, 0.1731, 0.6503], ["O", 0.7787, 0.2011, 0.8539], ["O", 0.8783, 0.9572, 0.8011], ["O", 0.9941, 0.1657, 0.6785], ["O", 0.189, 0.7408, 0.804], ["O", 0.4197, 0.2826, 0.8147], ["O", 0.679, 0.3433, 0.6243], ["O", 0.2891, 0.9907, 0.8434], ["O", 0.0538, 0.4848, 0.8438], ["O", 0.345, 0.8462, 0.6751], ["O", 0.7998, 0.9651, 0.8547], ["O", 0.2822, 0.5623, 0.9067], ["In", 0.4866, 0.8559, 0.9397], ["O", 0.9268, 0.3095, 0.7358], ["In", 0.8589, 0.41, 0.8685], ["O", 0.9579, 0.7757, 0.7506], ["O", 0.4986, 0.0026, 0.6242], ["In", 0.363, 0.4827, 0.6542], ["O", 0.6258, 0.6309, 0.7463], ["O", 0.4865, 0.4941, 0.9658], ["In", 0.116, 0.3299, 0.7555], ["O", 0.6025, 0.8329, 0.9072], ["O", 0.3423, 0.1842, 0.6226], ["In", 0.8028, 0.5173, 0.6564], ["In", 0.2124, 0.119, 0.8264], ["In", 0.512, 0.8335, 0.6512], ["In", 0.4754, 0.6553, 0.8817], ["O", 0.843, 0.6687, 0.6246], ["O", 0.3317, 0.1246, 0.9125], ["O", 0.6904, 0.5352, 0.6916], ["In", 0.407, 0.0043, 0.7106], ["In", 0.397, 0.2269, 0.7708], ["O", 0.9911, 0.4419, 0.904], ["Hf", 0.0717, 0.5243, 0.8004], ["O", 0.6169, 0.1009, 0.7294], ["O", 0.3545, 0.3555, 0.6882], ["In", 0.0129, 0.7965, 0.7038], ["O", 0.5264, 0.5233, 0.9101], ["In", 0.0079, 0.3371, 0.6532], ["O", 0.3234, 0.1589, 0.9654], ["In", 0.512, 0.1877, 0.9395], ["O", 0.8176, 0.1628, 0.9652], ["In", 0.4, 0.8989, 0.8189], ["O", 0.2839, 0.836, 0.9177], ["O", 0.2144, 0.8156, 0.727], ["In", 0.9894, 0.0531, 0.8857], ["In", 0.5315, 0.3435, 0.7065], ["O", 0.0151, 0.0089, 0.6233], ["In", 0.8199, 0.1304, 0.7089], ["O", 0.0383, 0.3185, 0.7972], ["In", 0.9702, 0.2794, 0.9358], ["O", 0.329, 0.6745, 0.9637], ["O", 0.5095, 0.5111, 0.6237], ["In", 0.7586, 0.2786, 0.7623], ["O", 0.1542, 0.825, 0.9652], ["O", 0.1902, 0.5177, 0.6764], ["O", 0.3623, 0.4708, 0.8533], ["O", 0.1739, 0.9849, 0.6834], ["Hf", 0.1591, 0.9791, 0.9392], ["O", 0.7199, 0.1152, 0.7909], ["O", 0.1715, 0.0449, 0.7834], ["O", 0.4883, 0.6731, 0.6793], ["In", 0.6553, 0.7345, 0.7082], ["In", 0.1776, 0.1664, 0.6987], ["O", 0.5658, 0.089, 0.906], ["In", 0.1587, 0.4035, 0.872], ["O", 0.8579, 0.8472, 0.6887], ["O", 0.6449, 0.8212, 0.9645], ["O", 0.176, 0.3528, 0.6253], ["O", 0.3381, 0.6724, 0.6243], ["O", 0.6775, 0.847, 0.6239], ["In", 0.4407, 0.6037, 0.7686], ["O", 0.4144, 0.9961, 0.7783], ["O", 0.4959, 0.1612, 0.6767], ["In", 0.1647, 0.6752, 0.6497], ["O", 0.1609, 0.3384, 0.964], ["In", 0.3266, 0.4068, 0.9323], ["O", 0.3577, 0.1594, 0.7278], ["O", 0.1393, 0.2656, 0.9074], ["O", 0.4934, 0.012, 0.966], ["O", 0.8524, 0.1084, 0.9068], ["In", 0.1486, 0.627, 0.9322], ["Hf", 0.6816, 0.0259, 0.8811], ["In", 0.2694, 0.6552, 0.7127], ["O", 0.7589, 0.9423, 0.7366], ["O", 0.0063, 0.4896, 0.9631], ["In", 0.5873, 0.9447, 0.7619], ["O", 0.6643, 0.3423, 0.964], ["In", 0.6979, 0.8013, 0.8219], ["O", 0.6198, 0.3596, 0.7532], ["In", 0.8837, 0.1435, 0.8216], ["O", 0.8408, 0.1701, 0.624], ["O", 0.8317, 0.677, 0.9636], ["In", 0.6631, 0.6602, 0.941], ["In", 0.3559, 0.9823, 0.884], ["O", 0.6893, 0.4284, 0.8573], ["O", 0.8864, 0.4916, 0.7847], ["O", 0.0209, 0.007, 0.9639], ["In", 0.9381, 0.9607, 0.7599], ["O", 0.6925, 0.0046, 0.6728], ["O", 0.0628, 0.1376, 0.7354], ["In", 0.3121, 0.024, 0.6489], ["O", 0.4619, 0.7557, 0.735], ["O", 0.6418, 0.5876, 0.8033], ["Hf", 0.5485, 0.4647, 0.8392], ["O", 0.2021, 0.5571, 0.7619], ["In", 0.1849, 0.8623, 0.7694], ["In", 0.7601, 0.5785, 0.7678], ["O", 0.0837, 0.1827, 0.8481], ["O", 0.0411, 0.915, 0.9041], ["O", 0.3317, 0.383, 0.7626], ["O", 0.0036, 0.641, 0.6782], ["O", 0.8305, 0.3315, 0.6744], ["O", 0.6395, 0.6695, 0.8562], ["In", 0.862, 0.9685, 0.6528], ["O", 0.4784, 0.8855, 0.8588], ["O", 0.0052, 0.5017, 0.6241], ["O", 0.5175, 0.7877, 0.7976]]}, "structure_after_r2scan": {"lattice_angstrom": [[9.228, 5.328, 0.0], [-9.228, 5.328, 0.0], [0.0, 0.0, 46.563]], "sites_fractional": [["Si", 0.9993, 0.4962, 0.588], ["Si", 0.1683, 0.8333, 0.5877], ["Si", 0.006, 0.0009, 0.5886], ["Si", 0.1695, 0.3333, 0.5889], ["Si", 0.3359, 0.6645, 0.5877], ["Si", 0.3369, 0.1721, 0.5885], ["Si", 0.5048, 0.5018, 0.5891], ["Si", 0.6728, 0.8327, 0.5877], ["Si", 0.501, 0.9986, 0.588], ["Si", 0.6683, 0.3337, 0.589], ["Si", 0.8363, 0.6661, 0.5901], ["Si", 0.8364, 0.1643, 0.5881], ["C", 0.168, 0.665, 0.5754], ["C", 0.3356, 0.0015, 0.5754], ["C", 0.1696, 0.1685, 0.5749], ["C", 0.3357, 0.4991, 0.5752], ["C", 0.503, 0.8327, 0.5754], ["C", 0.5039, 0.3353, 0.575], ["C", 0.6708, 0.6667, 0.5751], ["C", 0.8375, 0.9997, 0.5748], ["C", 0.6682, 0.1655, 0.5757], ["C", 0.8348, 0.4993, 0.5754], ["C", 0.002, 0.8324, 0.5752], ["C", 0.002, 0.3317, 0.5752], ["Si", 0.1664, 0.6661, 0.5345], ["Si", 0.3337, 0.0006, 0.5345], ["Si", 0.1671, 0.1672, 0.5346], ["Si", 0.3336, 0.4994, 0.5346], ["Si", 0.5006, 0.8331, 0.5344], ["Si", 0.5008, 0.334, 0.5347], ["Si", 0.6676, 0.6664, 0.5347], ["Si", 0.8343, 0.9999, 0.5344], ["Si", 0.6667, 0.1665, 0.5347], ["Si", 0.8332, 0.5, 0.5348], ["Si", 0.9998, 0.8329, 0.5347], ["Si", 0.0004, 0.3328, 0.5345], ["C", 0.1667, 0.5, 0.5211], ["C", 0.3333, 0.8333, 0.5211], ["C", 0.1667, 1.0, 0.5211], ["C", 0.3333, 0.3333, 0.5211], ["C", 0.5, 0.6667, 0.5211], ["C", 0.5, 0.1667, 0.5211], ["C", 0.6667, 0.5, 0.5211], ["C", 0.8333, 0.8333, 0.5211], ["C", 0.6667, 1.0, 0.5211], ["C", 0.8333, 0.3333, 0.5211], ["C", 0.0, 0.6667, 0.5211], ["C", 0.0, 0.1667, 0.5211], ["Si", 0.1667, 0.5, 0.4804], ["Si", 0.3333, 0.8333, 0.4804], ["Si", 0.1667, 1.0, 0.4804], ["Si", 0.3333, 0.3333, 0.4804], ["Si", 0.5, 0.6667, 0.4804], ["Si", 0.5, 0.1667, 0.4804], ["Si", 0.6667, 0.5, 0.4804], ["Si", 0.8333, 0.8333, 0.4804], ["Si", 0.6667, 1.0, 0.4804], ["Si", 0.8333, 0.3333, 0.4804], ["Si", 0.0, 0.6667, 0.4804], ["Si", 0.0, 0.1667, 0.4804], ["C", 0.1667, 0.6667, 0.4668], ["C", 0.3333, 0.0, 0.4668], ["C", 0.1667, 0.1667, 0.4668], ["C", 0.3333, 0.5, 0.4668], ["C", 0.5, 0.8333, 0.4668], ["C", 0.5, 0.3333, 0.4668], ["C", 0.6667, 0.6667, 0.4668], ["C", 0.8333, 0.0, 0.4668], ["C", 0.6667, 0.1667, 0.4668], ["C", 0.8333, 0.5, 0.4668], ["C", 0.0, 0.8333, 0.4668], ["C", 0.0, 0.3333, 0.4668], ["Si", 0.1667, 0.6667, 0.4263], ["Si", 0.3333, 0.0, 0.4263], ["Si", 0.1667, 0.1667, 0.4263], ["Si", 0.3333, 0.5, 0.4263], ["Si", 0.5, 0.8333, 0.4263], ["Si", 0.5, 0.3333, 0.4263], ["Si", 0.6667, 0.6667, 0.4263], ["Si", 0.8333, 0.0, 0.4263], ["Si", 0.6667, 0.1667, 0.4263], ["Si", 0.8333, 0.5, 0.4263], ["Si", 0.0, 0.8333, 0.4263], ["Si", 0.0, 0.3333, 0.4263], ["C", 1.0, 0.5, 0.4129], ["C", 0.1667, 0.8333, 0.4129], ["C", 0.0, 0.0, 0.4129], ["C", 0.1667, 0.3333, 0.4129], ["C", 0.3333, 0.6667, 0.4129], ["C", 0.3333, 0.1667, 0.4129], ["C", 0.5, 0.5, 0.4129], ["C", 0.6667, 0.8333, 0.4129], ["C", 0.5, 1.0, 0.4129], ["C", 0.6667, 0.3333, 0.4129], ["C", 0.8333, 0.6667, 0.4129], ["C", 0.8333, 0.1667, 0.4129], ["Si", 1.0, 0.5, 0.3722], ["Si", 0.1667, 0.8333, 0.3722], ["Si", 0.0, 0.0, 0.3722], ["Si", 0.1667, 0.3333, 0.3722], ["Si", 0.3333, 0.6667, 0.3722], ["Si", 0.3333, 0.1667, 0.3722], ["Si", 0.5, 0.5, 0.3722], ["Si", 0.6667, 0.8333, 0.3722], ["Si", 0.5, 1.0, 0.3722], ["Si", 0.6667, 0.3333, 0.3722], ["Si", 0.8333, 0.6667, 0.3722], ["Si", 0.8333, 0.1667, 0.3722], ["C", 0.1667, 0.6667, 0.3587], ["C", 0.3333, 0.0, 0.3587], ["C", 0.1667, 0.1667, 0.3587], ["C", 0.3333, 0.5, 0.3587], ["C", 0.5, 0.8333, 0.3587], ["C", 0.5, 0.3333, 0.3587], ["C", 0.6667, 0.6667, 0.3587], ["C", 0.8333, 0.0, 0.3587], ["C", 0.6667, 0.1667, 0.3587], ["C", 0.8333, 0.5, 0.3587], ["C", 0.0, 0.8333, 0.3587], ["C", 0.0, 0.3333, 0.3587], ["H", 0.1667, 0.6667, 0.3357], ["H", 0.3333, 0.0, 0.3357], ["H", 0.1667, 0.1667, 0.3357], ["H", 0.3333, 0.5, 0.3357], ["H", 0.5, 0.8333, 0.3357], ["H", 0.5, 0.3333, 0.3357], ["H", 0.6667, 0.6667, 0.3357], ["H", 0.8333, 0.0, 0.3357], ["H", 0.6667, 0.1667, 0.3357], ["H", 0.8333, 0.5, 0.3357], ["H", 0.0, 0.8333, 0.3357], ["H", 0.0, 0.3333, 0.3357], ["Si", 0.9975, 0.5002, 0.9982], ["Si", 0.1647, 0.8341, 0.0], ["Si", 0.998, 1.0, 0.9995], ["Si", 0.162, 0.3338, 0.0], ["Si", 0.3291, 0.6639, 0.0009], ["Si", 0.3308, 0.1677, 0.0007], ["Si", 0.4948, 0.4991, 0.0022], ["Si", 0.6629, 0.8307, 0.0], ["Si", 0.4965, 0.9986, 0.0017], ["Si", 0.6638, 0.3337, 0.999], ["Si", 0.8323, 0.6677, 0.9989], ["Si", 0.8271, 0.1657, 0.9994], ["C", 0.1637, 0.6668, 0.013], ["C", 0.3308, 0.0009, 0.0138], ["C", 0.1639, 0.1673, 0.0132], ["C", 0.3279, 0.498, 0.0144], ["C", 0.4972, 0.8317, 0.0137], ["C", 0.4975, 0.3326, 0.0137], ["C", 0.665, 0.6659, 0.0136], ["C", 0.8308, 0.9991, 0.0126], ["C", 0.663, 0.167, 0.0135], ["C", 0.8313, 0.5001, 0.0122], ["C", 0.9981, 0.8339, 0.0131], ["C", 0.9958, 0.3326, 0.0128], ["Si", 0.1657, 0.6665, 0.0537], ["Si", 0.3327, 0.0003, 0.0542], ["Si", 0.1661, 0.1668, 0.054], ["Si", 0.3317, 0.4993, 0.0545], ["Si", 0.4996, 0.8328, 0.0542], ["Si", 0.4998, 0.3328, 0.0542], ["Si", 0.6669, 0.6667, 0.054], ["Si", 0.8331, 0.9997, 0.0536], ["Si", 0.6664, 0.1672, 0.054], ["Si", 0.833, 0.4999, 0.0533], ["Si", 0.9994, 0.8333, 0.0537], ["Si", 0.9992, 0.3333, 0.0536], ["C", 0.1667, 0.5, 0.0675], ["C", 0.3333, 0.8333, 0.0675], ["C", 0.1667, 1.0, 0.0675], ["C", 0.3333, 0.3333, 0.0675], ["C", 0.5, 0.6667, 0.0675], ["C", 0.5, 0.1667, 0.0675], ["C", 0.6667, 0.5, 0.0675], ["C", 0.8333, 0.8333, 0.0675], ["C", 0.6667, 1.0, 0.0675], ["C", 0.8333, 0.3333, 0.0675], ["C", 0.0, 0.6667, 0.0675], ["C", 0.0, 0.1667, 0.0675], ["Si", 0.1667, 0.5, 0.1081], ["Si", 0.3333, 0.8333, 0.1081], ["Si", 0.1667, 1.0, 0.1081], ["Si", 0.3333, 0.3333, 0.1081], ["Si", 0.5, 0.6667, 0.1081], ["Si", 0.5, 0.1667, 0.1081], ["Si", 0.6667, 0.5, 0.1081], ["Si", 0.8333, 0.8333, 0.1081], ["Si", 0.6667, 1.0, 0.1081], ["Si", 0.8333, 0.3333, 0.1081], ["Si", 0.0, 0.6667, 0.1081], ["Si", 0.0, 0.1667, 0.1081], ["C", 0.1667, 0.6667, 0.1217], ["C", 0.3333, 0.0, 0.1217], ["C", 0.1667, 0.1667, 0.1217], ["C", 0.3333, 0.5, 0.1217], ["C", 0.5, 0.8333, 0.1217], ["C", 0.5, 0.3333, 0.1217], ["C", 0.6667, 0.6667, 0.1217], ["C", 0.8333, 0.0, 0.1217], ["C", 0.6667, 0.1667, 0.1217], ["C", 0.8333, 0.5, 0.1217], ["C", 0.0, 0.8333, 0.1217], ["C", 0.0, 0.3333, 0.1217], ["Si", 0.1667, 0.6667, 0.1622], ["Si", 0.3333, 0.0, 0.1622], ["Si", 0.1667, 0.1667, 0.1622], ["Si", 0.3333, 0.5, 0.1622], ["Si", 0.5, 0.8333, 0.1622], ["Si", 0.5, 0.3333, 0.1622], ["Si", 0.6667, 0.6667, 0.1622], ["Si", 0.8333, 0.0, 0.1622], ["Si", 0.6667, 0.1667, 0.1622], ["Si", 0.8333, 0.5, 0.1622], ["Si", 0.0, 0.8333, 0.1622], ["Si", 0.0, 0.3333, 0.1622], ["C", 1.0, 0.5, 0.1756], ["C", 0.1667, 0.8333, 0.1756], ["C", 0.0, 0.0, 0.1756], ["C", 0.1667, 0.3333, 0.1756], ["C", 0.3333, 0.6667, 0.1756], ["C", 0.3333, 0.1667, 0.1756], ["C", 0.5, 0.5, 0.1756], ["C", 0.6667, 0.8333, 0.1756], ["C", 0.5, 1.0, 0.1756], ["C", 0.6667, 0.3333, 0.1756], ["C", 0.8333, 0.6667, 0.1756], ["C", 0.8333, 0.1667, 0.1756], ["Si", 1.0, 0.5, 0.2163], ["Si", 0.1667, 0.8333, 0.2163], ["Si", 0.0, 0.0, 0.2163], ["Si", 0.1667, 0.3333, 0.2163], ["Si", 0.3333, 0.6667, 0.2163], ["Si", 0.3333, 0.1667, 0.2163], ["Si", 0.5, 0.5, 0.2163], ["Si", 0.6667, 0.8333, 0.2163], ["Si", 0.5, 1.0, 0.2163], ["Si", 0.6667, 0.3333, 0.2163], ["Si", 0.8333, 0.6667, 0.2163], ["Si", 0.8333, 0.1667, 0.2163], ["C", 0.1667, 0.6667, 0.2298], ["C", 0.3333, 0.0, 0.2298], ["C", 0.1667, 0.1667, 0.2298], ["C", 0.3333, 0.5, 0.2298], ["C", 0.5, 0.8333, 0.2298], ["C", 0.5, 0.3333, 0.2298], ["C", 0.6667, 0.6667, 0.2298], ["C", 0.8333, 0.0, 0.2298], ["C", 0.6667, 0.1667, 0.2298], ["C", 0.8333, 0.5, 0.2298], ["C", 0.0, 0.8333, 0.2298], ["C", 0.0, 0.3333, 0.2298], ["H", 0.1667, 0.6667, 0.2528], ["H", 0.3333, 0.0, 0.2528], ["H", 0.1667, 0.1667, 0.2528], ["H", 0.3333, 0.5, 0.2528], ["H", 0.5, 0.8333, 0.2528], ["H", 0.5, 0.3333, 0.2528], ["H", 0.6667, 0.6667, 0.2528], ["H", 0.8333, 0.0, 0.2528], ["H", 0.6667, 0.1667, 0.2528], ["H", 0.8333, 0.5, 0.2528], ["H", 0.0, 0.8333, 0.2528], ["H", 0.0, 0.3333, 0.2528], ["O", 0.1792, 0.8336, 0.6233], ["In", 0.6676, 0.1582, 0.6501], ["O", 0.7719, 0.1319, 0.8568], ["O", 0.8617, 0.8937, 0.8014], ["O", 0.9908, 0.1406, 0.6787], ["O", 0.1656, 0.6888, 0.8072], ["O", 0.4242, 0.22, 0.8142], ["O", 0.6725, 0.3298, 0.6244], ["O", 0.277, 0.9385, 0.8461], ["O", 0.0559, 0.4195, 0.8476], ["O", 0.3479, 0.821, 0.675], ["O", 0.7809, 0.8899, 0.8543], ["O", 0.2786, 0.4737, 0.9087], ["In", 0.4841, 0.8281, 0.9406], ["O", 0.9169, 0.2572, 0.737], ["In", 0.8605, 0.3398, 0.8726], ["O", 0.9502, 0.7262, 0.7505], ["O", 0.4961, 0.9922, 0.6246], ["In", 0.3561, 0.4523, 0.6532], ["O", 0.6107, 0.5722, 0.7461], ["O", 0.4844, 0.499, 0.9673], ["In", 0.1027, 0.28, 0.7584], ["O", 0.5898, 0.7585, 0.9086], ["O", 0.3413, 0.1843, 0.6233], ["In", 0.8034, 0.5026, 0.6541], ["In", 0.2138, 0.072, 0.8273], ["In", 0.5144, 0.8142, 0.6499], ["In", 0.471, 0.5668, 0.8857], ["O", 0.8407, 0.6663, 0.625], ["O", 0.3494, 0.0773, 0.9142], ["O", 0.6835, 0.5092, 0.6903], ["In", 0.4032, 0.9777, 0.7099], ["In", 0.3894, 0.1748, 0.7705], ["O", 0.9917, 0.3431, 0.9058], ["Hf", 0.0585, 0.4678, 0.8053], ["O", 0.6064, 0.0467, 0.7303], ["O", 0.35, 0.3331, 0.6891], ["In", 0.019, 0.7724, 0.7038], ["O", 0.5383, 0.4594, 0.9145], ["In", 0.0014, 0.3157, 0.653], ["O", 0.3271, 0.1669, 0.9643], ["In", 0.538, 0.1643, 0.9388], ["O", 0.8133, 0.1607, 0.9646], ["In", 0.383, 0.8462, 0.8208], ["O", 0.2899, 0.7457, 0.9143], ["O", 0.2146, 0.7811, 0.7265], ["In", 0.9636, 0.9525, 0.882], ["In", 0.5283, 0.3173, 0.7067], ["O", 0.0195, 0.0066, 0.6232], ["In", 0.8151, 0.0752, 0.7105], ["O", 0.0106, 0.2538, 0.799], ["In", 0.9677, 0.1717, 0.9383], ["O", 0.3289, 0.6572, 0.9656], ["O", 0.5119, 0.5106, 0.6237], ["In", 0.7499, 0.2266, 0.7639], ["O", 0.1688, 0.8509, 0.9649], ["O", 0.1881, 0.4946, 0.6738], ["O", 0.358, 0.3706, 0.8578], ["O", 0.1782, 0.9628, 0.6832], ["Hf", 0.1584, 0.986, 0.9382], ["O", 0.7029, 0.0578, 0.7919], ["O", 0.1628, 0.9919, 0.7841], ["O", 0.4853, 0.651, 0.6798], ["In", 0.6544, 0.6875, 0.7081], ["In", 0.1718, 0.14, 0.6986], ["O", 0.5711, 0.0273, 0.9096], ["In", 0.1503, 0.3139, 0.8768], ["O", 0.8596, 0.8231, 0.6896], ["O", 0.6504, 0.8175, 0.9646], ["O", 0.1711, 0.3411, 0.6247], ["O", 0.3376, 0.6646, 0.6237], ["O", 0.6799, 0.8377, 0.6232], ["In", 0.4254, 0.5468, 0.7697], ["O", 0.4001, 0.9372, 0.7795], ["O", 0.4954, 0.1401, 0.6771], ["In", 0.1621, 0.6603, 0.6475], ["O", 0.1606, 0.336, 0.9639], ["In", 0.3375, 0.3448, 0.9379], ["O", 0.352, 0.1283, 0.7273], ["O", 0.1449, 0.1712, 0.9141], ["O", 0.4894, 0.9915, 0.9663], ["O", 0.8459, 0.0151, 0.907], ["In", 0.1562, 0.5441, 0.9346], ["Hf", 0.6644, 0.9526, 0.8826], ["In", 0.2982, 0.644, 0.7056], ["O", 0.7476, 0.8868, 0.7381], ["O", 0.9999, 0.502, 0.9634], ["In", 0.5712, 0.8889, 0.7629], ["O", 0.6565, 0.3349, 0.9638], ["In", 0.6793, 0.7319, 0.8215], ["O", 0.6151, 0.31, 0.7523], ["In", 0.864, 0.0761, 0.8225], ["O", 0.8379, 0.1608, 0.6236], ["O", 0.8367, 0.6806, 0.964], ["In", 0.6603, 0.642, 0.9418], ["In", 0.3233, 0.9078, 0.8875], ["O", 0.6969, 0.3674, 0.8593], ["O", 0.8758, 0.4369, 0.7863], ["O", 0.0119, 0.0121, 0.9636], ["In", 0.9342, 0.9127, 0.761], ["O", 0.6942, 0.9826, 0.6724], ["O", 0.0495, 0.0901, 0.7355], ["In", 0.315, 0.0181, 0.6473], ["O", 0.4426, 0.698, 0.7378], ["O", 0.6368, 0.524, 0.8043], ["Hf", 0.551, 0.395, 0.8406], ["O", 0.198, 0.4994, 0.7727], ["In", 0.1732, 0.8022, 0.77], ["In", 0.7526, 0.5264, 0.7677], ["O", 0.0694, 0.1135, 0.8496], ["O", 0.0693, 0.8663, 0.9021], ["O", 0.3169, 0.3256, 0.7647], ["O", 0.0019, 0.6218, 0.6765], ["O", 0.8287, 0.321, 0.6736], ["O", 0.6248, 0.5991, 0.8561], ["In", 0.8616, 0.9378, 0.6522], ["O", 0.4718, 0.8409, 0.8591], ["O", 0.9981, 0.4894, 0.6238], ["O", 0.505, 0.7293, 0.7987]]}, "definitions": "The barrier for holes is the channel's valence edge less the insulator's, and that for electrons is the insulator's conduction edge less the channel's. By our own rule, the glass's valence edge passes over one filled level for every 20 anions, which in oxides usually puts it 0.2 to 0.7 eV under the highest, and with nitrogen can put it further. Its conduction edge passes over up to as many empty levels that are spread over fewer than ten atoms.", "notes_on_the_results": {"why_null": "Most of this design's stacks have no gap, so charge can cross their interfaces and pin the line-up. The mean barriers are left null, as are those of each stack with no gap."}, "run_times": ["r²SCAN and HSE06 on the channel's crystal (8 atoms): 8 s on 16 vCPUs (Intel Xeon).", "melt, quench and vibrations of the glass with PET-MAD, 6 runs (115 atoms): 1,716 to 1,802 s each on 4 vCPUs (AMD EPYC).", "r²SCAN relaxation of the glass in the DFT code, 6 runs (115 atoms): 236 to 539 s each on 16 vCPUs (AMD EPYC, Intel Xeon).", "levels of the glass in the DFT code, once with HSE06 and twice with dielectric-dependent PBE0, 6 runs (115 atoms): 492 to 1,246 s each on 16 vCPUs (AMD EPYC, Intel Xeon).", "melt and quench of the insulator on the channel with PET-MAD, 10 runs (287 atoms): 749 to 1,466 s each on 16 vCPUs (AMD EPYC, Intel Xeon).", "r²SCAN relaxation of the stack in the DFT code, 10 runs (383 atoms): 252 to 558 s each on 16 vCPUs (AMD EPYC, Intel Xeon)."]}